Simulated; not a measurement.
{"formula": "YCu4P3", "space_group": "P4/nmm", "property": "optical response and colour of a metal", "method": {"name": "r²SCAN", "program": "dft", "known_error": "In our tests on 21 metals, its reflectance near 633 nm missed the measured one by 4 percentage points in the median, but by 19 to 28 in copper, TiN and AuAl₂, and in an earlier test by 38 in VN."}, "notes": ["The spectrum is that of independent particles, without local fields or spin–orbit coupling. The free electrons' damping isn't calculated, but taken as 0.1 eV. The transitions between bands are smeared by 0.1 eV, and their lifetimes, which would smooth peaks and dips, are left out.", "A reflectance is a flat surface's at normal incidence, and the colour is that of its mirror reflection in daylight. They and ε are means over polarisations. The film is free-standing and has that mean ε, and the sunlight is AM1.5G. The sphere is far smaller than the wavelength, and a value for a range is a mean over photon energy.", "r²SCAN puts the filled d bands of Cu too high, so any transitions from them begin too low, in a true metal by some tenths of an eV.", "The lowest plasmon is taken as the first energy at which ε₁ rises through zero with an ε₂ under 2, or under 5 if that zero is sharp. The strongest peak of energy loss can lie far higher. Over 8 eV ε₁ often grazes zero, so the plasmon can be many eV wide, and another zero could have counted. Its energy hasn't been tested against measurement."], "values": {"unscreened_plasma_energy_of_free_electrons_eV": 3.04, "least_unscreened_plasma_energy_over_polarisations_eV": 2.67, "polarisation_of_plasmon_and_onset": "across c", "lowest_plasmon_eV": 17.99, "interband_onset_eV": null, "reflectance_percent": {"450 nm": 49, "550 nm": 49, "633 nm": 47, "650 nm": 47}, "permittivity_at_633_nm": {"ε1": 10, "ε2": 18}, "interband_ε2": {"0.5 eV": 11, "0.75 eV": 5.1, "1 eV": 6.6, "1.25 eV": 14, "1.5 eV": 23, "2 eV": 18, "3 eV": 17, "5 eV": 7.8}, "colour_CIELAB": {"L*": 75, "a*": -1, "b*": -1, "C*": 1}, "sunlight_absorbed_by_an_opaque_piece_percent": 52, "daylight_through_a_10_nm_film_percent": 22, "width_of_hyperbolic_range_eV": 0.0, "absorption_of_a_small_sphere_in_water_um2_per_um3": {"400 to 700 nm": 11, "700 to 1350 nm": 3.6}, "mean_interband_ε2_from_800_to_2500_nm": 11}, "structure": {"origin_choice": 2, "cell": {"a": 5.68, "c": 7.24}, "sites": [["Y", "2c", 0.25, 0.25, 0.0319], ["Cu", "8j", 0.0226, 0.0226, 0.6786], ["P", "2c", 0.25, 0.25, 0.4688], ["P", "4f", 0.75, 0.25, 0.1535]], "relaxed_in": "r²SCAN", "starting_structure": "a calculated one, made by putting other elements into a structure from the Materials Project or the Crystallography Open Database and relaxing it with the learned potential PET-OMat"}, "ground_state": {"method": "r²SCAN", "program": "dft", "energy_above_hull_meV_per_atom": 61, "magnetic_order": "none"}, "notes_on_the_results": {"notes": ["The free electrons' plasma energy is 3.04 eV (3.2 across c and 2.7 along c). The plasmon is given for light polarised across c, where the crystal conducts best. That polarisation's ε₁ first rises through zero at 0.73 eV, but with an ε₂ of 7.8 that is too damped to count as a plasmon. The lowest zero that is sharp, or has little loss, is the plasmon at 17.99 eV.", "Up to 8 eV, the mean ε₂ of the transitions between bands has local peaks of 23 at 1.5 eV and 8.7 at 6.7 eV. For light polarised across c, the ε₂ of the transitions between bands is already over 1 at 0.3 eV, the lowest energy that is looked at, so no onset is given. A clear window, in which it stays under 1 just above the plasmon, is looked for only where the plasmon lies under 5 eV.", "At 633 nm, depending on the polarisation, it reflects 45% across c and 51% along c, a contrast of 6 points.", "Between 0.5 and 5 eV, a small sphere of it in water absorbs with its most prominent peak at 0.69 eV, where its cross-section for each volume is 7.9 μm² per μm³ and ε is −3.8 + 7.8i for the polarisation that absorbs most. By 5 eV that cross-section has risen further, to 56. The sphere's plasmon needs ε₁ near −3.5 and a small ε₂.", "From 4.36 eV to 5.00 eV, ε₁ is negative for one polarisation and positive for another, and that is the widest of several such stretches. But to count as hyperbolic it has to be larger in size than ε₂ in both, and no such range is 0.05 eV wide. Within that stretch it comes nearest at 4.51 eV, where ε is −0.41 + 8.7i across c and 0.37 + 8.1i along c."]}, "run_times": {"this_property": ["r²SCAN single point with independent-particle optics (16 atoms, 256 k-points, 185 bands, k·p interpolation between the k-points): 1.9 min on 4 vCPUs (AMD EPYC)."]}}